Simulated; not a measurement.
{"formula": "BaDy2PdO5", "space_group": "P4/mbm", "property": "point defect", "of": {"defect": "interstitial O"}, "method": {"name": "r²SCAN supercell at one k-point, searched from several starting structures in PBEsol, corrected for its size, and set against HSE06's band edges", "program": "VASP 6.6.1, with our DFT code for the band edges and the permittivity, and pydefect 0.10.1 for the correction"}, "notes": ["Charges from 0 to −2 were calculated, in a supercell of 72 atoms whose images lie 10.9 Å apart. There, at one mean-value k-point, away from Γ, VASP relaxed nine defect structures with PBEsol, and then, with r²SCAN, the best at each charge that the defect held. A relaxation stops, often at its first step in the second functional, once it is predicted to gain under 4 meV more in the first or 8 meV in the second, and that gain is counted. One that runs out of steps may have up to 50 meV left. The size correction (after Kumagai and Oba) uses a static permittivity of 23.", "Each charge's spin was chosen at a k-point that splits degenerate levels, and in PBEsol unless another came close there, so a higher one may be the true one. Only its likeliest places were calculated, so a lower one may have been missed. Only the nearest neighbours are listed, so longer bonds may be left out.", "The remaining notes are on the crystal's structure and ground state.", "Dy is calculated as trivalent, with its 4f electrons held in the core, so their moment and levels are left out. Its PAW file is pslibrary's, regenerated with an added f projector that was set by agreement with VASP.", "The gap in r²SCAN is usually too narrow, but the 4f levels that are left out, above all Pr's and Tb's, can really lie inside a wide gap, and make the real one narrower still."], "caution": "Some of these results are doubtful; see the notes after them.", "values": {"stable_charges": null, "transition_levels": null, "formation_energy_with_fermi_level_at_valence_band_top_eV": null, "formation_energy_with_fermi_level_in_mid_gap_eV": null}, "structure": {"cell": {"a": 6.512, "c": 5.855}, "sites": [["Ba", "2a", 0, 0, 0], ["Dy", "4h", 0.1731, 0.6731, 0.5], ["Pd", "2d", 0, 0.5, 0], ["O", "2b", 0, 0, 0.5], ["O", "8k", 0.3591, 0.8591, 0.259]], "relaxed_in": "r²SCAN", "starting_structure": "a measured one from the Crystallography Open Database"}, "ground_state": {"method": "r²SCAN", "program": "our DFT code", "energy_above_hull_meV_per_atom": 0, "magnetic_order_without_4f_moments": "none"}, "notes_on_the_results": {"notes": ["The band edges are HSE06's, by our DFT code, 3.9 eV apart. Aligned by the mean electrostatic potential, HSE06's valence-band top lies 0.80 eV below r²SCAN's, and its conduction-band bottom 0.60 eV above r²SCAN's, whose gap is 2.49 eV with the supercell's settings. The 4f electrons of Dy are held in the core, so any band edge, level or trapping that they would bring is left out. Unless it is said below, a deep level stays put while those edges move, so its depth changes by that edge's shift.", "The defect's levels aren't settled, since at a charge of −2 a run didn't finish or didn't settle.", "The study goes on without counting those runs of the defect, so none of the numbers below is settled. As the Fermi level rises through the gap, the defect's charge goes from 0 to −1, then −2. (0/−1) lies 1.75 eV above the valence-band top and 2.14 eV below the conduction-band bottom. (−1/−2) lies 3.02 eV above the valence-band top and 0.87 eV below the conduction-band bottom.", "At a charge of −2, it has 1 Pd at 2.20 Å, 2 Ba at 2.45 Å, 2 O at 2.46 Å and 2 Dy at 2.49 to 2.52 Å. At a charge of −1, with one unpaired electron and 77% of the atoms' spin on one O and one Pd, it has 1 Pd at 2.05 Å, 1 Dy at 2.18 Å, 1 O at 2.26 Å and 2 Ba at 2.49 Å. At a charge of 0, it has 1 Pd at 1.95 Å, 1 O at 2.06 Å, 1 Dy at 2.20 Å and 2 Ba at 2.54 Å.", "Formation energy, not settled: 2.03 eV with the Fermi level in mid-gap (2.22 eV at the valence-band top and −0.78 eV at the conduction-band bottom), under the conditions of growth that favour the defect most, with a chemical potential, counted from the element at 0 K, of −1.10 eV for O, in equilibrium with O₂ gas at 1000 K and 1 bar. Under the conditions that favour it least, it costs 0.43 eV more. Where the energy is below zero, the defect would form until it had moved the Fermi level.", "At a charge of 0 the defect can capture an electron from the conduction-band bottom, which frees 2.14 eV. Its luminescence isn't settled, since its levels aren't, so these numbers are only for information. The atoms then move, by 2.7 amu^½ Å in mass-weighted distance, and give 0.89 eV to phonons, so the emission peaks at 1.24 eV. Of that relaxation, 0.28 eV is the correction for the cell's size, mostly for the ions' polarisation beyond it. The motion and its forces are only those within the cell. By the forces that set off that motion, the phonons' mean energy is 50 meV, and so the Huang–Rhys factor is 18. That makes the band 0.50 eV wide at half its height in the cold, and 0.58 eV at 300 K. The two states' parabolas cross 0.43 eV up, which is the classical barrier to capture without light. Any error in HSE06's gap passes into these energies.", "At a charge of −2 at least one starting structure didn't settle, or rearranged the whole cell, and is left out. No run was made at a positive charge, since the search stops where PBEsol shows no level of the defect's own for more holes, so such a state isn't ruled out. Not every starting structure settled in the search for a distortion that traps a hole at a charge of −2, so a lower state at a charge of −1 may have been missed.", "These further numbers aren't settled. At a charge of −1 the search for a trapped hole found one that is bound by 2.62 eV, but its level reached the gap's other edge, where this method can't follow it. The distortion that traps the hole costs 0.52 eV, so that its light would peak at 0.75 eV."], "on_the_method": {"known_error": "This sort of defect wasn't checked systematically, but donors' levels deeper than 0.1 eV were 0.4 eV from measured ones on average, and anion vacancies' 0.6 eV; formation energies were 0.5 eV off for Schottky and Frenkel pairs, nearly all in halides, and a like calculation of neutral oxygen vacancies was 0.8 eV off."}}, "run_times": {"this_property": ["Our DFT code, r²SCAN single point (18 atoms, 36 k-points): 13 s on 4 vCPUs (Intel Xeon).", "Our DFT code, HSE06 single point with band energies (18 atoms, 36 k-points, bands at 6 k-points): 2.6 min on 16 vCPUs (Intel Xeon).", "Our DFT code, r²SCAN single point with band energies (18 atoms, 5×5×5 k-mesh, bands at 4 k-points): 21 s on 4 vCPUs (Intel Xeon).", "Our DFT code, r²SCAN DFPT Γ-point phonons, permittivity and Born charges with their ground state (18 atoms, 54 k-points, 96-point k-mesh for the field's response in a reduced basis): 4.4 min on 16 vCPUs (AMD EPYC).", "pydefect, finite-size charge corrections, 16 runs: 1 to 3 s each on 4 vCPUs, summing to 40 s.", "Its runs, timed or not, include those on the perfect crystal, and any on an element, but not those behind its hull of competing phases."]}}